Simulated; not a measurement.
{"formula": "ErNi2B2", "space_group": "C2/c", "property": "surface energy and work function", "of": {"face": "(1 1 -1)", "termination": "Er, with Ni at 0.16 Å beneath it as cut"}, "method": {"name": "r²SCAN on a slab", "program": "our DFT code", "known_error": "In our r²SCAN tests, work functions were 0.2 eV too low on average and up to 0.7 (37 faces of 16 crystals), and five elements' mean surface energies within 21% of measurement; compounds' are untested."}, "notes": ["The slab has no spin, so any moment that Ni would take up at the face is left out.", "The surface stress is rough: in our test on one face of a metal, it went from 0.8 to 1.9 N/m with the mesh and the thickness.", "The slab is bare and stoichiometric. A learned potential (PET-OMat) chose its cut and starting positions, from which r²SCAN relaxed it. A reconstruction may have been missed, and no other thickness was tried.", "The remaining notes are on the crystal's structure and ground state.", "Er is calculated as trivalent, with its 4f electrons held in the core, so their moment and levels are left out. Its PAW file is pslibrary's, regenerated with an added f projector that was set by agreement with VASP."], "values": {"surface_energy_J_per_m2": 1.9, "work_function_eV": 2.86, "tensile_surface_stress_averaged_over_directions_N_per_m": 1.5, "outer_atoms_move_out_from_slab_middle_A": {"Er": -0.15}}, "structure": {"cell": {"a": 8.325, "b": 5.186, "c": 6.808, "beta": 126.87}, "sites": [["Er", "4e", 0, 0.1195, 0.25], ["Ni", "8f", 0.1263, 0.405, 0.7003], ["B", "8f", 0.17, 0.3264, 0.0247]], "relaxed_in": "r²SCAN", "starting_structure": "a calculated one from the Materials Project", "slab": {"atoms": 30, "thickness_A": 12.2, "surface_cell": {"a": 4.9, "b": 6.03, "gamma": 102.5}}}, "ground_state": {"method": "r²SCAN", "program": "our DFT code", "energy_above_hull_meV_per_atom": 0, "magnetic_order_without_4f_moments": "none"}, "notes_on_the_results": {"notes": ["The cut breaks 27.7 Er–Ni (2.78 to 2.97 Å), 6.9 Er–B (2.85 Å), 6.9 Ni–B (2.01 Å), 3.5 Er–Er (3.62 Å) and 3.5 Ni–Ni (2.44 Å) bonds per nm², for the two new faces together."]}, "run_times": {"this_property": ["The learned potential PET-OMat, first guess at the structure, which DFT may not use (10 atoms): 6 s on 4 vCPUs (Intel Xeon).", "The learned potential PET-OMat, screening and relaxations of candidate slabs, 3 runs (at most 112 atoms): from 42 s (1 face) to 2.9 min (15 faces) on 16 vCPUs, summing to 4.4 min.", "Our DFT code, r²SCAN relaxation in a fixed cell, 3 runs (cell with vacuum): from 51 s (30 atoms, 48 k-points, 5 steps) to 3.2 min (60 atoms, 30 k-points, 11 steps) on 16 vCPUs (AMD EPYC), summing to 5.2 min.", "Our DFT code, r²SCAN single point, 6 runs: from 32 s (10 atoms, 1,728 k-points) to 2.1 min (60 atoms, 56 k-points, cell with vacuum) on 16 vCPUs (AMD EPYC), summing to 6.9 min.", "Together these used 4.4 vCPU-hours.", "These runs were for 3 cuts of its faces together."]}}